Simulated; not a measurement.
{"subject": "A step of wet etching: the Si–H bond of Si(SiH₃)(SnH₃)(OH)–H, attacked in water by water, with 3 further water molecules", "context": "The cluster is a free molecule that stands for one site of SiGeSn, with no lattice to hold it. The etchant is met in rinses and every aqueous bath. Clusters and etchants are crossed systematically, so this needn't be a workable etch, and one step's rate isn't a film's etch rate.", "cluster_smiles": "O[Si:1]([SiH3])([SnH3])[H:2]", "etchant_smiles": "[OH2:3]", "numbered_atoms": "1 is the centre, 2 leaves it, and 3 or an atom like it attacks. Protons on N, O, S and halogens are free to move, so the names are of the starting forms.", "total_charge": 0, "method": {"search": "A learned potential (OrbMol-v2), with a correction for the solvent that we fitted to DFT, searched at random for the complexes, intermediates and saddles, with protons passing directly or by way of the other molecules. It kept only paths on which the named etchant breaks the named bond, though a water may bind the centre too, and which leave the cluster's other bonds whole. So an attack by another of the molecules, on another bond or on a capping group may be faster. Most of that search ran on a quicker network that we taught to copy the potential, which then refined the lowest. All structures are closed shells, so no path by way of radicals, or of the solid's own electrons and holes, was searched.", "structures_and_vibrations": "B3LYP-D4 in PySCF, in a C-PCM continuum of water with SMD's radii (but at least 2 Å for metals), then converged the lowest candidates, followed each saddle downhill to both its ends by relaxations in short steps, and gave the vibrations, by differences of its forces. Its basis is def2-SVP on H to F, and def2-TZVP on heavier atoms without the main groups' f functions, with diffuse functions on N, chalcogens and halogens. Every structure, vibration and energy here is from DFT or beyond. ", "energies": "Final energies are single points by PySCF, in the def2-TZVPD basis with density fitting, in SMD's continuum of water at 25 °C, with SMD18's radii for Br and I and at least 2 Å for each metal. Elements past Kr have def2's scalar-relativistic core potentials, and there is no other relativity, no spin–orbit coupling and no counterpoise correction. The second continuum is C-PCM, with 1.2 times the van der Waals radii (1.32 Å for H, and at least 2.4 Å for metals) and no surface tensions. The values in a vacuum are on the same structures. There most ions with two or more negative charges don't bind their last electrons, which only the basis holds in. CCSD(T) is a composite estimate of its basis limit in a vacuum, with ωB97M-V's solvation energy added: Hartree–Fock in quadruple zeta, MP2's correlation extrapolated from triple and quadruple zeta (both by PySCF), and Psi4's DLPNO-CCSD(T) less its local MP2 in triple zeta, with its normal cut-offs, but for a tight one on pairs and looser ones on triples. The bases are jun-cc-pV(n+d)Z for H, B to F and Al to Cl, cc-pwCVnZ for the d block, and aug-cc-pwCVnZ less its highest diffuse shell for the heavier p block, with core potentials from Cu on. The d block's outer cores and the heavier p block's d shells are correlated, and other cores are frozen. On 14 small reactions of ours, the local approximation was 0.014 eV (0.6% of their mean size) from canonical CCSD(T) on average, and at most 0.04 eV (3%), and bound every complex a little too weakly.", "charges_and_bond_orders": "Charges, Wiberg's bond orders (both in intrinsic atomic orbitals) and frontier levels are ωB97M-V's in SMD. Atoms are numbered by their lines in that point's own structure, and angles are in degrees.", "free_energies": "A free energy adds to each method's energy the zero-point and thermal terms of a rigid rotor and harmonic oscillator, with Grimme's free-rotor entropy for soft modes, at 1 mol/L. Each state is the lowest arrangement that was found for it, with no symmetry number or entropy of conformers, so values are for one bond. Changes of conformer and of hydrogen bonds, the moves of protons away from an intermediate's centre or within the reactants' and products' complexes, and a metal's uptake of water are all taken to be fast.", "barriers_and_rates": "The barrier is the largest rise in free energy along the path, from the separate reactants, their complex, or any intermediate that is reached before that rise's top. B3LYP-D4, with estimated thermal terms, judges which minima off the path are so reached. But where such a minimum seemed deep enough to raise the barrier, and its way in lay within about 30 kJ/mol of that top, ωB97M-V at 25 °C settles it for all methods. Every method's barrier is along the path that is lowest by ωB97M-V, which needn't be its own lowest. Rates are Eyring's, with no tunnelling or recrossing. The continuum is that of pure water at 25 °C at every temperature, which is a rough stand-in for a hot or concentrated bath, and its own entropy is counted in the energy. Bringing molecules together costs a gas's entropy here, so a barrier from the separate reactants probably grows too fast with temperature, by roughly 15 kJ/mol in 100 K, and these rates give no reliable activation energy."}, "known_errors": "These calculations missed their check against measurements, in every method. On 31 measured rates of molecules in water, ωB97M-V's barriers are 13 kJ/mol (17%) off on average, which is over a hundredfold in rate. It orders 49 of 53 clearly different pairs of molecules' rates rightly, but its differences are about as far off as the measured ones are large. Against 19 etch rates of Si, Ge and their compounds, each taken as one site's barrier, it's 27 kJ/mol (30%) off, and orders only 16 of 21 clear pairs rightly, so it doesn't predict selectivities. Its 22 activation energies are 30 kJ/mol (51%) too low on average. No molecule tested an oxidation, fluoride's attack on Si, or any bond of Si or Ge but Si–O, and nothing tested HfO₂, ZrO₂, a low-k film or any III–V compound but AlN. For Si–Si and Si–H bonds, ωB97M-V's barriers are 4 kJ/mol (5%) off on average against five etch rates of silicon, in baths with no oxidant. In our own tests, three new searches in place of the one, with an earlier and less thorough way of following them up, moved 102 barriers by 4 kJ/mol (6%) on average, 13 of them by over 10, and by at most 26. Converging and vibrating the structures again in a triple-zeta basis on every atom moved 21 smaller cases' barriers by 1.2 kJ/mol (1.4%) on average, and by at most 4. The forces leave out the grid's response. Adding it, on a finer grid, moved 34 structures' free energies by 0.3 kJ/mol on average (0.4% of a typical barrier), and by at most 3.", "separate_reactants": {"about": "The zero of every level is the cluster alone at 1 mol/L, and the etchant together with its waters at 13.8 mol/L, which is pure water's 55.3 shared among such clusters, each in the continuum.", "cluster": {"centre": "Si2", "centre's_charge": 0.63, "centre's_neighbours": [{"atoms": "Si2–H6", "group": "H, which leaves", "length_ang": 1.486, "bond_order": 0.93, "charge": -0.14}, {"atoms": "Si2–O1", "group": "OH", "length_ang": 1.676, "bond_order": 0.74, "charge": -0.91, "hydrogen_bonds_accepted": 0, "angle_from_the_leaving_atom": 104}, {"atoms": "Si2–Si3", "group": "SiH₃", "length_ang": 2.353, "bond_order": 0.96, "charge": 0.35, "angle_from_the_leaving_atom": 110}, {"atoms": "Si2–Sn4", "group": "SnH₃", "length_ang": 2.593, "bond_order": 0.93, "charge": 0.49, "angle_from_the_leaving_atom": 109}], "highest_filled_eV": -8.923, "lowest_empty_eV": 0.758}, "etchant_with_its_waters": {"molecules": "4 H₂O", "highest_filled_eV": -11.552}}, "mechanism": "direct: no adduct of the new group was found to lie on the path", "lowest_path_found": [{"point": "the reactants' complex", "molecules": "Si₂SnH₈O + 4 H₂O", "free_energy_at_25_C_kJ_per_mol": {"ωB97M-V": 14.0, "PBE0-D3(BJ)": 8.3, "r²SCAN-D4": 10.1, "LC-ωPBE-D3(BJ)": 12.1, "ωB97M-V in C-PCM": 20.9}, "energy_without_thermal_terms_by_ωB97M-V_kJ_per_mol": -36.6, "centre": "Si2", "centre's_charge": 0.62, "centre's_neighbours": [{"atoms": "Si2–H5", "group": "H, which leaves", "length_ang": 1.491, "bond_order": 0.91, "charge": -0.15}, {"atoms": "Si2–O1", "group": "OH", "length_ang": 1.668, "bond_order": 0.75, "charge": -0.9, "hydrogen_bonds_accepted": 1, "angle_from_the_leaving_atom": 108}, {"atoms": "Si2–Si3", "group": "SiH₃", "length_ang": 2.35, "bond_order": 0.97, "charge": 0.36, "angle_from_the_leaving_atom": 108}, {"atoms": "Si2–Sn4", "group": "SnH₃", "length_ang": 2.591, "bond_order": 0.94, "charge": 0.48, "angle_from_the_leaving_atom": 108}], "imaginary_modes_counted_as_real_per_cm": ["15i"]}, {"point": "saddle 1", "what": "Between the two ends of its descents, Si2–O9 forms, Si2–H5 breaks, H19 moves from O8 to H5, H20 moves from O9 to O7 and H24 moves from O7 to O8.", "unstable_mode_per_cm": "652i", "that_mode_mostly_changes": ["H5–H19", "O8–H19", "Si2–H5"], "free_energy_at_25_C_kJ_per_mol": {"ωB97M-V": 113.3, "PBE0-D3(BJ)": 101.3, "r²SCAN-D4": 89.1, "LC-ωPBE-D3(BJ)": 113.2, "ωB97M-V in C-PCM": 117.7}, "energy_without_thermal_terms_by_ωB97M-V_kJ_per_mol": 71.7, "centre": "Si2", "centre's_charge": 0.9, "centre's_neighbours": [{"atoms": "Si2–H5", "group": "H, which leaves", "length_ang": 1.713, "bond_order": 0.45, "charge": -0.29}, {"atoms": "Si2–O1", "group": "OH", "length_ang": 1.761, "bond_order": 0.54, "charge": -0.92, "hydrogen_bonds_accepted": 1, "angle_from_the_leaving_atom": 176}, {"atoms": "Si2–Si3", "group": "SiH₃", "length_ang": 2.348, "bond_order": 0.92, "charge": 0.32, "angle_from_the_leaving_atom": 79}, {"atoms": "Si2–Sn4", "group": "SnH₃", "length_ang": 2.596, "bond_order": 0.89, "charge": 0.4, "angle_from_the_leaving_atom": 85}, {"atoms": "Si2–O9", "group": "OH", "length_ang": 1.702, "bond_order": 0.68, "charge": -0.87, "hydrogen_bonds_accepted": 1, "angle_from_the_leaving_atom": 85}], "other_changing_bonds": [{"atoms": "H5–H19", "length_ang": 1.119, "bond_order": 0.27}, {"atoms": "O7–H24", "length_ang": 1.498, "bond_order": 0.21}, {"atoms": "O8–H19", "length_ang": 1.124, "bond_order": 0.53}, {"atoms": "O8–H24", "length_ang": 1.042, "bond_order": 0.62}]}, {"point": "the products' complex", "molecules": "Si₂SnH₈O₂ + H₂ + 3 H₂O", "free_energy_at_25_C_kJ_per_mol": {"ωB97M-V": -64.3, "PBE0-D3(BJ)": -57.0, "r²SCAN-D4": -67.5, "LC-ωPBE-D3(BJ)": -61.9, "ωB97M-V in C-PCM": -64.6}, "energy_without_thermal_terms_by_ωB97M-V_kJ_per_mol": -84.6, "centre": "Si2", "centre's_charge": 1.03, "centre's_neighbours": [{"atoms": "Si2–H5", "group": "H₂, which leaves", "length_ang": 4.209, "bond_order": 0, "charge": 0.01}, {"atoms": "Si2–O1", "group": "OH", "length_ang": 1.656, "bond_order": 0.77, "charge": -0.93, "hydrogen_bonds_accepted": 0}, {"atoms": "Si2–Si3", "group": "SiH₃", "length_ang": 2.347, "bond_order": 0.95, "charge": 0.35}, {"atoms": "Si2–Sn4", "group": "SnH₃", "length_ang": 2.604, "bond_order": 0.89, "charge": 0.38}, {"atoms": "Si2–O8", "group": "OH", "length_ang": 1.65, "bond_order": 0.78, "charge": -0.93, "hydrogen_bonds_accepted": 0}], "imaginary_modes_counted_as_real_per_cm": ["26i"]}], "barrier": {"at_25_C_kJ_per_mol": {"ωB97M-V": 113.3, "PBE0-D3(BJ)": 101.3, "r²SCAN-D4": 89.1, "LC-ωPBE-D3(BJ)": 113.2, "ωB97M-V in C-PCM": 117.7}, "range_over_the_methods_kJ_per_mol": 28.6, "that_range_as_percent_of_ωB97M-V's_barrier": 25, "by_ωB97M-V_it_runs": "from the separate reactants to saddle 1", "its_parts_by_ωB97M-V_kJ_per_mol": {"energy_in_a_vacuum": 82.8, "the_continuum": -11.1, "zero_point_energy": -5.0, "thermal_enthalpy": -2.3, "minus_T_times_entropy": 48.9}, "the_same_rise_by_the_structures'_B3LYP-D4_kJ_per_mol": 118.8}, "rates": [{"celsius": 25, "barrier_by_ωB97M-V_kJ_per_mol": 113.3, "log10_of_the_rate_per_second_in_pure_water": {"ωB97M-V": -7.0, "PBE0-D3(BJ)": -5.0, "r²SCAN-D4": -2.8, "LC-ωPBE-D3(BJ)": -7.0, "ωB97M-V in C-PCM": -7.8}}, {"celsius": 80, "barrier_by_ωB97M-V_kJ_per_mol": 122.9, "log10_of_the_rate_per_second_in_pure_water": {"ωB97M-V": -5.3, "PBE0-D3(BJ)": -3.5, "r²SCAN-D4": -1.7, "LC-ωPBE-D3(BJ)": -5.3, "ωB97M-V in C-PCM": -6.0}}, {"celsius": 160, "barrier_by_ωB97M-V_kJ_per_mol": 137.2, "log10_of_the_rate_per_second_in_pure_water": {"ωB97M-V": -3.6, "PBE0-D3(BJ)": -2.1, "r²SCAN-D4": -0.7, "LC-ωPBE-D3(BJ)": -3.6, "ωB97M-V in C-PCM": -4.1}}], "another_path": {"mechanism": "associative: the centre takes a new group, and the bond breaks afterwards", "points": ["the reactants' complex", {"point": "saddle 2", "what": "Between the two ends of its descents, Si2–O9 forms.", "unstable_mode_per_cm": "82i", "that_mode_mostly_changes": ["Si2–O9"], "free_energy_at_25_C_kJ_per_mol": {"ωB97M-V": 49.7, "PBE0-D3(BJ)": 50.3, "r²SCAN-D4": 47.3, "LC-ωPBE-D3(BJ)": 54.0, "ωB97M-V in C-PCM": 49.8}, "energy_without_thermal_terms_by_ωB97M-V_kJ_per_mol": 3.0, "centre": "Si2", "centre's_charge": 0.75, "centre's_neighbours": [{"atoms": "Si2–H5", "group": "H, which leaves", "length_ang": 1.481, "bond_order": 0.89, "charge": -0.16}, {"atoms": "Si2–O1", "group": "OH", "length_ang": 1.692, "bond_order": 0.7, "charge": -0.86, "hydrogen_bonds_accepted": 1, "angle_from_the_leaving_atom": 119}, {"atoms": "Si2–Si3", "group": "SiH₃", "length_ang": 2.341, "bond_order": 0.96, "charge": 0.34, "angle_from_the_leaving_atom": 119}, {"atoms": "Si2–Sn4", "group": "SnH₃", "length_ang": 2.69, "bond_order": 0.82, "charge": 0.31, "angle_from_the_leaving_atom": 95}, {"atoms": "Si2–O9", "group": "OH₂", "length_ang": 2.174, "bond_order": 0.22, "charge": -0.75, "hydrogen_bonds_accepted": 0, "angle_from_the_leaving_atom": 80}], "other_imaginary_modes_counted_as_real_per_cm": ["128i"]}, {"point": "intermediate 1", "what": "an adduct", "molecules": "Si₂SnH₁₀O₂ + 3 H₂O", "free_energy_at_25_C_kJ_per_mol": {"ωB97M-V": 47.6, "PBE0-D3(BJ)": 46.3, "r²SCAN-D4": 42.4, "LC-ωPBE-D3(BJ)": 52.9, "ωB97M-V in C-PCM": 47.5}, "energy_without_thermal_terms_by_ωB97M-V_kJ_per_mol": 2.0, "centre": "Si2", "centre's_charge": 0.82, "centre's_neighbours": [{"atoms": "Si2–H5", "group": "H, which leaves", "length_ang": 1.482, "bond_order": 0.88, "charge": -0.17}, {"atoms": "Si2–O1", "group": "OH", "length_ang": 1.693, "bond_order": 0.69, "charge": -0.87, "hydrogen_bonds_accepted": 1, "angle_from_the_leaving_atom": 121}, {"atoms": "Si2–Si3", "group": "SiH₃", "length_ang": 2.341, "bond_order": 0.96, "charge": 0.33, "angle_from_the_leaving_atom": 119}, {"atoms": "Si2–Sn4", "group": "SnH₃", "length_ang": 2.754, "bond_order": 0.75, "charge": 0.24, "angle_from_the_leaving_atom": 91}, {"atoms": "Si2–O9", "group": "OH₂", "length_ang": 1.994, "bond_order": 0.31, "charge": -0.73, "hydrogen_bonds_accepted": 0, "angle_from_the_leaving_atom": 85}]}, {"point": "saddle 3", "what": "Between the two ends of its descents, Si2–H5 breaks, H20 moves from O9 to O7, H21 moves from O8 to H5 and H24 moves from O7 to O8.", "unstable_mode_per_cm": "642i", "that_mode_mostly_changes": ["H5–H21", "O8–H21", "Si2–H5"], "free_energy_at_25_C_kJ_per_mol": {"ωB97M-V": 113.6, "PBE0-D3(BJ)": 101.6, "r²SCAN-D4": 89.7, "LC-ωPBE-D3(BJ)": 113.2, "ωB97M-V in C-PCM": 121.0}, "energy_without_thermal_terms_by_ωB97M-V_kJ_per_mol": 71.1, "centre": "Si2", "centre's_charge": 0.9, "centre's_neighbours": [{"atoms": "Si2–H5", "group": "H, which leaves", "length_ang": 1.709, "bond_order": 0.45, "charge": -0.29}, {"atoms": "Si2–O1", "group": "OH", "length_ang": 1.761, "bond_order": 0.54, "charge": -0.92, "hydrogen_bonds_accepted": 1, "angle_from_the_leaving_atom": 176}, {"atoms": "Si2–Si3", "group": "SiH₃", "length_ang": 2.349, "bond_order": 0.92, "charge": 0.32, "angle_from_the_leaving_atom": 79}, {"atoms": "Si2–Sn4", "group": "SnH₃", "length_ang": 2.598, "bond_order": 0.89, "charge": 0.39, "angle_from_the_leaving_atom": 85}, {"atoms": "Si2–O9", "group": "OH", "length_ang": 1.702, "bond_order": 0.68, "charge": -0.87, "hydrogen_bonds_accepted": 1, "angle_from_the_leaving_atom": 85}], "other_changing_bonds": [{"atoms": "H5–H21", "length_ang": 1.117, "bond_order": 0.27}, {"atoms": "O7–H24", "length_ang": 1.504, "bond_order": 0.2}, {"atoms": "O8–H21", "length_ang": 1.125, "bond_order": 0.53}, {"atoms": "O8–H24", "length_ang": 1.041, "bond_order": 0.63}]}, "the products' complex"], "barrier_at_25_C_kJ_per_mol": {"ωB97M-V": 113.6, "PBE0-D3(BJ)": 101.6, "r²SCAN-D4": 89.7, "LC-ωPBE-D3(BJ)": 113.2, "ωB97M-V in C-PCM": 121.0}}, "net_reaction": {"about": "That bond's reaction with the neutral reagent, between separate molecules in the continuum with no explicit water, each at 1 mol/L but for water, which is pure. Against eight measured equilibria, ωB97M-V's net reactions are 28 kJ/mol (109%) too favourable for the four in which HF replaces a borate's OH, and 6 (47%) off on average for the rest.", "smiles": "O + O[SiH]([SiH3])[SnH3] >> O[Si](O)([SiH3])[SnH3] + [H][H]", "free_energy_at_25_C_kJ_per_mol": {"ωB97M-V": -74.1, "PBE0-D3(BJ)": -65.3, "r²SCAN-D4": -77.3, "LC-ωPBE-D3(BJ)": -69.8, "CCSD(T)": -71.7, "ωB97M-V in C-PCM": -81.7}, "energy_without_thermal_terms_by_ωB97M-V_kJ_per_mol": -61.2}, "other_saddles_or_held_points": {"about": "These are the structures' own B3LYP-D4 energies, with no thermal terms, above the reactants' complex. None is on the paths above.", "list": [{"between": ["the products' complex", "an adduct"], "is_a_saddle": true, "energy_kJ_per_mol": 108.6, "changing_bonds_ang": ["Si–H 1.81", "H–H 1.10", "O–H 1.14"]}, {"between": ["the products' complex", "a side reaction's product"], "is_a_saddle": true, "energy_kJ_per_mol": 117.4, "changing_bonds_ang": ["Si–H 1.71", "H–H 1.12", "O–H 1.04", "O–H 1.12", "O–H 1.50"]}, {"between": ["the reactants' complex", "an adduct"], "is_a_saddle": true, "energy_kJ_per_mol": 150.8, "changing_bonds_ang": ["Si–O 2.39", "O–H 1.37", "O–H 1.09", "O–H 1.75"]}]}, "starts_in_the_search": 9235, "doubts": ["Some of these results are doubtful; see the notes after them."], "series": ["Si(SiH₃)(OH)R–H, in which what changes is the group R on the centre", "Si(SiH₃)(SnH₃)(OH)–H with each etchant"], "structures_ang": {"the separate cluster": ["O 0.181 2.205 0.418", "Si -0.113 0.792 -0.434", "Si -2.020 -0.322 0.376", "Sn 1.940 -0.792 -0.400", "H 0.368 2.132 1.366", "H -0.350 1.253 -1.826", "H -2.270 -1.538 -0.446", "H -1.803 -0.744 1.786", "H -3.230 0.543 0.328", "H 3.353 -0.014 -0.996", "H 2.283 -1.332 1.196", "H 1.662 -2.184 -1.368"], "the reactants' complex": ["O 0.515 1.220 1.160", "Si 0.135 1.812 -0.353", "Si -2.135 1.439 -0.835", "Sn 1.626 0.741 -2.181", "H 0.378 3.283 -0.360", "O 2.410 -0.609 1.258", "O -1.548 -2.259 0.903", "O -1.349 -0.150 2.633", "O 1.009 -2.540 -0.037", "H 3.142 -0.353 0.677", "H -3.025 1.950 0.244", "H -2.408 -0.011 -1.018", "H -2.475 2.144 -2.101", "H 3.272 0.647 -1.694", "H 1.115 -0.855 -2.571", "H 1.563 1.658 -3.634", "H 1.949 -1.350 0.780", "H 1.272 0.562 1.224", "H -1.539 -1.490 1.528", "H -2.124 -1.979 0.176", "H -2.147 0.392 2.728", "H -0.702 0.422 2.155", "H 0.994 -2.237 -0.959", "H 0.073 -2.440 0.276"], "saddle 1": ["O -0.145 0.542 2.178", "Si -0.551 -0.020 0.558", "Si -2.896 -0.062 0.675", "Sn 0.654 -2.318 0.630", "H -0.945 -0.457 -1.050", "O 1.165 2.876 2.061", "O 1.994 0.882 -2.173", "O 0.248 -0.778 -2.919", "O 0.271 1.288 -0.156", "H -0.510 0.014 2.902", "H -3.379 -1.359 0.121", "H -3.476 1.017 -0.179", "H -3.505 0.094 2.031", "H -0.259 -3.569 -0.141", "H 2.162 -2.290 -0.220", "H 1.048 -2.939 2.199", "H 2.109 2.758 2.242", "H 2.795 0.448 -1.839", "H -0.384 -0.638 -2.000", "H 1.448 1.096 -1.366", "H -0.262 -0.432 -3.673", "H 0.646 1.929 0.485", "H 0.736 2.042 2.375", "H 1.039 -0.123 -2.741"], "the products' complex": ["O -1.770 -0.055 -1.288", "Si -0.114 -0.010 -1.287", "Si 0.559 -0.731 -3.416", "Sn 0.767 -1.548 0.620", "H 4.085 0.067 -1.021", "O -2.943 -0.179 1.173", "O 0.643 2.512 1.372", "O 0.477 1.519 -1.101", "O -1.014 0.932 2.854", "H -2.237 -0.085 -0.416", "H 0.025 0.154 -4.488", "H 2.042 -0.740 -3.513", "H 0.069 -2.113 -3.667", "H 1.759 -0.726 1.761", "H -0.511 -2.280 1.515", "H 1.720 -2.845 0.002", "H -3.812 0.248 1.248", "H -1.699 0.526 2.275", "H 1.538 2.372 1.718", "H -3.097 -1.108 1.413", "H 0.550 1.899 -0.180", "H 3.400 0.074 -0.690", "H -0.497 0.181 3.185", "H 0.059 1.936 1.931"], "saddle 2": ["O 0.784 0.472 1.710", "Si 0.672 0.844 0.064", "Si -1.286 0.252 -1.074", "Sn 0.049 3.449 0.305", "H 1.912 1.066 -0.716", "O -0.333 -3.071 0.885", "O 1.783 -1.679 -2.751", "O -1.174 -1.237 2.718", "O 1.376 -1.208 -0.091", "H 0.717 1.237 2.302", "H -2.434 0.397 -0.137", "H -1.485 1.223 -2.186", "H -1.325 -1.122 -1.642", "H -1.620 3.852 0.581", "H 0.435 4.383 -1.110", "H 0.859 4.319 1.576", "H -1.022 -3.255 0.228", "H -0.765 -2.487 1.558", "H 1.537 -1.418 -1.045", "H 2.149 -0.880 -3.163", "H -2.027 -0.822 2.521", "H -0.499 -0.589 2.411", "H 0.928 -1.808 -3.191", "H 0.767 -1.920 0.247"], "intermediate 1": ["O 0.791 0.440 1.688", "Si 0.662 0.734 0.026", "Si -1.365 0.296 -1.061", "Sn 0.031 3.401 0.302", "H 1.855 1.072 -0.786", "O -0.260 -3.023 0.879", "O 1.759 -1.759 -2.703", "O -1.147 -1.268 2.753", "O 1.306 -1.146 -0.137", "H 0.694 1.225 2.247", "H -2.477 0.468 -0.086", "H -1.550 1.306 -2.140", "H -1.496 -1.060 -1.666", "H -1.628 3.885 0.562", "H 0.439 4.358 -1.103", "H 0.834 4.303 1.568", "H -0.951 -3.258 0.240", "H -0.717 -2.482 1.572", "H 1.493 -1.389 -1.087", "H 2.499 -1.251 -3.071", "H -2.008 -0.863 2.566", "H -0.485 -0.612 2.438", "H 0.992 -1.498 -3.239", "H 0.727 -1.881 0.237"], "saddle 3": ["O -0.145 0.576 2.136", "Si -0.585 0.036 0.518", "Si -2.926 -0.019 0.694", "Sn 0.628 -2.262 0.549", "H -1.010 -0.376 -1.085", "O 1.114 2.939 2.020", "O 1.934 0.947 -2.224", "O 0.206 -0.754 -2.929", "O 0.220 1.356 -0.195", "H -0.493 0.037 2.861", "H -3.418 -1.309 0.129", "H -3.534 1.072 -0.125", "H -3.498 0.109 2.068", "H -0.268 -3.491 -0.277", "H 2.151 -2.212 -0.273", "H 0.992 -2.927 2.106", "H 2.064 2.843 2.190", "H 2.755 0.557 -1.885", "H 0.537 -1.669 -2.876", "H 1.389 1.168 -1.419", "H -0.430 -0.590 -2.016", "H 0.598 1.994 0.446", "H 0.709 2.094 2.335", "H 1.011 -0.119 -2.747"]}, "notes_on_the_results": {"doubts": ["For saddle 2: a further imaginary mode of 128i cm⁻¹ remained, though it was pushed along that mode and relaxed again."]}, "run_times": ["search by a learned potential (OrbMol-v2) plus a model of solvation (24 atoms): 840 s on 32 vCPUs (AMD EPYC).", "convergence of saddles, with the descents to their ends, by B3LYP-D4 in C-PCM water, in PySCF, 10 runs (24 atoms): 160 to 1,719 s each on 8 vCPUs (AMD EPYC, Intel Xeon).", "relaxation of the lowest candidates by B3LYP-D4 in C-PCM water, in PySCF, 4 runs (24 atoms): 35 to 554 s each on 8 vCPUs (AMD EPYC, Intel Xeon).", "vibrations by B3LYP-D4 in C-PCM water, in PySCF, 7 runs (13 to 24 atoms): 119 to 1,028 s each on 16 vCPUs (AMD EPYC, Intel Xeon).", "search by a learned potential (OrbMol-v2) plus a model of solvation, 3 runs (12 to 13 atoms): 74 to 287 s each on 16 vCPUs (AMD EPYC, Intel Xeon).", "relaxation of the lowest candidates by B3LYP-D4 in C-PCM water, in PySCF, 5 runs (2 to 13 atoms): 12 to 203 s each on 4 vCPUs (AMD EPYC).", "vibrations by B3LYP-D4 in C-PCM water, in PySCF, 4 runs (2 to 12 atoms): 4 to 237 s each on 4 vCPUs (AMD EPYC, Intel Xeon).", "search by a learned potential (OrbMol-v2) plus a model of solvation, 2 runs (2 to 3 atoms): 10 to 13 s each on 4 vCPUs (AMD EPYC).", "def2-TZVPD single points in PySCF, in four functionals in SMD water, and in ωB97M-V also in C-PCM and a vacuum, 11 runs (2 to 24 atoms): 5 to 616 s each on 4 vCPUs (AMD EPYC)."]}